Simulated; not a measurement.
{"formula": "K2SBr2Cl4", "space_group": "I4/m", "property": "relaxed structure and formation energy", "method": {"name": "r²SCAN+rVV10", "program": "dft"}, "notes": ["The hull is built from a list of measured and predicted phases of these elements, in the same method. Most of those were relaxed by a learned potential and then loosely by DFT, which in a few left the potential's cell as it was.", "The formation energy is relative to bcc K, orthorhombic S₈, solid Br₂ and Cl₂ molecules.", "Our list of phases has no other structure of this formula, so none was compared.", "The gap of a halide in r²SCAN+rVV10 is typically 25 to 35% too narrow, by our tests."], "values": {"formation_energy_eV_per_atom": -1.126, "energy_above_hull_meV_per_atom": 17, "cohesive_energy_eV_per_atom": 2.59, "band_gap_eV": 1.81, "gap_is_direct": false, "least_direct_gap_eV": 2.22, "density_g_per_cm3": 2.88, "volume_Å3_per_atom": 26.4, "magnetic_order": "none", "dimensions_of_bonding": 3, "is_polar": false, "nearest_neighbours_Å": {"S–Cl": 2.33, "S–Br": 2.49, "K–Cl": 3.3}, "neighbours": {"K": "8 Cl (4 at 3.30 and 4 at 3.70 Å) and 4 Br at 3.44 Å [KCl₈Br₄ cuboctahedron]", "S": "4 Cl at 2.33 Å and 2 Br at 2.49 Å", "Br": "1 S at 2.49 Å and 4 K at 3.44 Å", "Cl": "1 S at 2.33 Å and 4 K (2 at 3.30 and 2 at 3.70 Å)"}, "lowest_mixture_of_other_formulas": [{"formula": "K2SCl6", "space_group": "Fm-3m", "share_of_atoms": 0.5, "formation_energy_eV_per_atom": -1.245, "structure_is_by_analogy": true}, {"formula": "SBr4", "space_group": "Ama2", "share_of_atoms": 0.278, "formation_energy_eV_per_atom": -0.045, "structure_is_by_analogy": true}, {"formula": "KCl", "space_group": "Fm-3m", "share_of_atoms": 0.222, "formation_energy_eV_per_atom": -2.288, "structure_is_from": "the Materials Project"}], "energy_above_that_mixture_meV_per_atom": 17}, "structure": {"cell": {"a": 6.884, "c": 10.027}, "sites": [["K", "4d", 0, 0.5, 0.25], ["S", "2a", 0, 0, 0], ["Br", "4e", 0, 0, 0.2486], ["Cl", "8h", 0.208, 0.2663, 0]], "relaxed_in": "r²SCAN+rVV10", "before_relaxation": {"source": "a calculated one, made by putting other elements into a structure from the Materials Project or the Crystallography Open Database and relaxing it with the learned potential PET-OMat", "space_group": "I4/m", "cell": {"a": 7.182, "c": 10.345}, "sites": [["K", "4d", 0, 0.5, 0.25], ["S", "2a", 0, 0, 0], ["Br", "4e", 0, 0, 0.2435], ["Cl", "8h", 0.1851, 0.2684, 0]]}}, "notes_on_the_results": {"notes": ["DFT reaches this structure both by itself and after a learned potential has taken the relaxation's first steps. No distortion of lower symmetry was looked for, except any that an order of spins or orbitals brings, so the crystal may be unstable against one.", "No moments survive from a start with parallel spins.", "The band gap is indirect, from the zone-boundary point k = (0, 0, 1) to the zone-boundary point k = (0.5, 0, 0.5). The least direct gap lies at the zone-boundary point k = (0.5, 0, 0.5). Here k is in the reciprocal axes of the conventional cell."], "on_the_method": {"known_error": "On compounds with a large volume per atom in our tests, it missed measured formation enthalpies by 0.06 eV per atom and volumes by 1.7% on average. Its competing phases and elements may have used any of our builds. Put on one zero, their energies agreed within 0.13 meV per atom in nine of ten, but about one magnetic run in fifty ended in another state."}}, "run_times": {"relaxation_and_ground_state": ["The learned potential PET-MAD, first guess at the structure, which DFT may not use (9 atoms): 11 s on 4 vCPUs (AMD EPYC).", "r²SCAN+rVV10 single point, 3 runs (9 atoms): from 15 s (4×4×4 k-mesh, spin-polarised) to 21 s (200 k-points) on 4 vCPUs (Intel Xeon), summing to 52 s.", "r²SCAN+rVV10 relaxation, 2 runs (9 atoms): 12 s (3×3×3 k-mesh, 5 steps) and 24 s (4×4×4 k-mesh, 8 steps) on 4 vCPUs (Intel Xeon).", "r²SCAN+rVV10 single point with band energies, 2 runs (9 atoms, 4×4×4 k-mesh): 11 s (bands at 10 k-points) and 15 s (bands at 42 k-points) on 4 vCPUs (Intel Xeon).", "Together these used 8.3 vCPU-minutes."]}}